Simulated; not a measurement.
{"material": "amorphous Ta₀.₈La₀.₂O₂.₃ on Ge", "family": "amorphous insulators on silicon, germanium and other cubic channels", "design": {"channel": "Ge", "host": "Ta", "guest": "La", "share": 0.2, "nitrogen": 0}, "what": "one cell of amorphous Ta₀.₈La₀.₂O₂.₃", "formula": "La6Ta24O69", "method": "Quenched from the melt with the learned potential PET-MAD, which also gave the vibrations, and relaxed with its cell in r²SCAN (our DFT code). The gap with vibrations is from one snapshot, so its difference from the gap at rest is noisy. A gap is at Γ. It passes over one filled level for every 20 anions, and up to as many empty ones that are spread over fewer than ten atoms. The optical permittivity is from r²SCAN in VASP.", "check_against_measurements": {"summary": "This method failed its check, against internal photoemission from one group on 12 channels and photoemission from seven groups on silicon. Between channels, a change in the insulator's conduction edge over the channel's valence edge was 0.68 eV off (root mean square), where 0.5 was allowed and predicting no change gives 0.70. A change of insulator was 0.69 eV off for electrons, against 0.64, and 0.87 for holes, against 0.92. Without silica, both were about twice as far off as predicting no change. Against internal photoemission, the conduction edges of insulators other than silica lay 0.5 eV too low on silicon, on average, and 0.5 eV too high on germanium. Barriers for holes were 0.7 eV too high on average, and Al₂O₃'s and HfO₂'s on silicon 0.9 to 2.3 eV too high. Nine of the alloy channels weren't compared, SiGe among them. The channel's gap, which the barrier for electrons subtracts, is unchecked, as are the density, the permittivity and the bonds.", "properties": {}}, "caveats": ["By our own rule, a cell is partly crystallised if its cations' strongest Bragg peak is over half a perfect crystal's. Glassy ones have 0.15 to 0.4 of it, and some lie between.", "The hybrid's gaps of these glasses can miss those of real films by about 2 eV either way. Silica's is 9.9 eV against a measured 8.9 (Afanas'ev and Stesmans, 2000)."], "quench_ps": 14.4, "partly_crystallised": false, "density_g_cm3": 6.895, "optical_permittivity_zz": 3.921, "gap_ev": {"r2scan": 4.017, "hse06": 5.087, "dielectric_dependent_pbe0": 5.903, "dielectric_dependent_pbe0_with_vibrations": 5.783}, "cations": {"La": {"anions_around": 7.0, "median_bond_angstrom": 2.512}, "Ta": {"anions_around": 5.542, "median_bond_angstrom": 1.942}}, "largest_force_left_ev_angstrom": 0.042, "structure_from_learned_potential": {"lattice_angstrom": [[11.553, 0.0, 0.0], [0.0, 11.553, 0.0], [0.0, 0.0, 11.553]], "sites_fractional": [["La", 0.8043, 0.9903, 0.9482], ["Ta", 0.5219, 0.2864, 0.2729], ["La", 0.6875, 0.8758, 0.2632], ["Ta", 0.4815, 0.8607, 0.9289], ["Ta", 0.218, 0.0743, 0.568], ["O", 0.8361, 0.4425, 0.9667], ["O", 0.67, 0.0956, 0.8341], ["Ta", 0.8773, 0.356, 0.4625], ["O", 0.4392, 0.1648, 0.2183], ["O", 0.4119, 0.9931, 0.8611], ["O", 0.7475, 0.639, 0.91], ["O", 0.8592, 0.2143, 0.5483], ["O", 0.9761, 0.3456, 0.1457], ["Ta", 0.8517, 0.6597, 0.0489], ["O", 0.1279, 0.7603, 0.0619], ["O", 0.6206, 0.5553, 0.3411], ["O", 0.178, 0.4345, 0.7044], ["O", 0.3493, 0.4276, 0.8807], ["O", 0.3945, 0.7413, 0.0166], ["O", 0.1208, 0.3955, 0.9881], ["O", 0.6703, 0.2734, 0.2061], ["O", 0.8389, 0.8724, 0.7601], ["La", 0.6817, 0.7263, 0.7327], ["O", 0.5204, 0.2941, 0.4324], ["Ta", 0.1024, 0.3731, 0.2393], ["O", 0.3885, 0.5442, 0.6724], ["Ta", 0.6619, 0.4995, 0.9591], ["Ta", 0.1237, 0.7265, 0.8964], ["O", 0.4, 0.6482, 0.237], ["O", 0.9404, 0.6275, 0.1873], ["O", 0.0594, 0.9765, 0.2082], ["O", 0.9008, 0.5318, 0.3948], ["O", 0.6089, 0.6341, 0.5584], ["O", 0.2119, 0.0584, 0.0108], ["O", 0.4939, 0.9222, 0.0862], ["Ta", 0.6648, 0.2484, 0.803], ["Ta", 0.2556, 0.0375, 0.8442], ["O", 0.3337, 0.0929, 0.6817], ["O", 0.0241, 0.3073, 0.8212], ["O", 0.0587, 0.3567, 0.3973], ["Ta", 0.5487, 0.5786, 0.1979], ["O", 0.9396, 0.0776, 0.7436], ["O", 0.4608, 0.7405, 0.8067], ["O", 0.4495, 0.8816, 0.3271], ["Ta", 0.4077, 0.5776, 0.8189], ["Ta", 0.9511, 0.332, 0.9773], ["Ta", 0.1419, 0.4384, 0.5426], ["O", 0.5751, 0.5374, 0.819], ["Ta", 0.1229, 0.9243, 0.0623], ["O", 0.2688, 0.8918, 0.1773], ["O", 0.2557, 0.912, 0.5207], ["Ta", 0.7594, 0.1468, 0.2698], ["O", 0.5206, 0.5268, 0.0374], ["O", 0.0014, 0.9333, 0.9569], ["O", 0.1452, 0.9955, 0.7221], ["O", 0.46, 0.4292, 0.2382], ["O", 0.1085, 0.1971, 0.6093], ["Ta", 0.0057, 0.9489, 0.3724], ["Ta", 0.9564, 0.2282, 0.6844], ["O", 0.5147, 0.9091, 0.5696], ["O", 0.1374, 0.5328, 0.2514], ["O", 0.98, 0.9183, 0.542], ["O", 0.5614, 0.2646, 0.6834], ["O", 0.0626, 0.7797, 0.752], ["O", 0.2142, 0.2697, 0.2106], ["La", 0.4624, 0.5029, 0.4854], ["O", 0.7173, 0.5633, 0.1147], ["Ta", 0.4054, 0.8014, 0.1693], ["O", 0.0352, 0.7855, 0.3508], ["O", 0.3298, 0.1266, 0.4608], ["O", 0.8618, 0.0084, 0.3417], ["O", 0.8644, 0.2604, 0.3286], ["O", 0.7531, 0.045, 0.1458], ["O", 0.8143, 0.8077, 0.0851], ["O", 0.9791, 0.6533, 0.9411], ["O", 0.1095, 0.5821, 0.4789], ["O", 0.7695, 0.7448, 0.3805], ["O", 0.5799, 0.7404, 0.1748], ["Ta", 0.7468, 0.6125, 0.4741], ["La", 0.5148, 0.1252, 0.5534], ["La", 0.2704, 0.0833, 0.2611], ["O", 0.238, 0.206, 0.849], ["O", 0.3831, 0.6902, 0.4851], ["O", 0.7414, 0.4299, 0.4979], ["O", 0.8857, 0.191, 0.9839], ["O", 0.6455, 0.0918, 0.3648], ["O", 0.2797, 0.4004, 0.4797], ["O", 0.6362, 0.8611, 0.8985], ["Ta", 0.3995, 0.8442, 0.4803], ["Ta", 0.9816, 0.9144, 0.7031], ["O", 0.6312, 0.3368, 0.9361], ["Ta", 0.0213, 0.6242, 0.3304], ["O", 0.9789, 0.3891, 0.5957], ["Ta", 0.2038, 0.3629, 0.8522], ["O", 0.2403, 0.625, 0.8597], ["O", 0.8253, 0.659, 0.6033], ["O", 0.1148, 0.0609, 0.4138], ["O", 0.2165, 0.8749, 0.9008], ["O", 0.8118, 0.2912, 0.7557]]}, "structure_after_r2scan": {"lattice_angstrom": [[11.72, 0.056, 0.158], [0.056, 11.613, 0.068], [0.158, 0.068, 11.116]], "sites_fractional": [["La", 0.7969, 0.9921, 0.9472], ["Ta", 0.5257, 0.2848, 0.2579], ["La", 0.6739, 0.8695, 0.2681], ["Ta", 0.4719, 0.863, 0.9306], ["Ta", 0.2158, 0.074, 0.5605], ["O", 0.8375, 0.4489, 0.9758], ["O", 0.672, 0.1031, 0.8241], ["Ta", 0.8886, 0.3563, 0.4534], ["O", 0.4511, 0.1611, 0.2025], ["O", 0.4137, 0.9973, 0.8552], ["O", 0.7592, 0.6389, 0.8955], ["O", 0.8685, 0.2162, 0.5527], ["O", 0.9738, 0.3244, 0.1553], ["Ta", 0.8548, 0.655, 0.042], ["O", 0.1178, 0.7624, 0.0647], ["O", 0.6093, 0.5477, 0.3387], ["O", 0.1808, 0.4297, 0.7054], ["O", 0.3416, 0.4294, 0.9078], ["O", 0.3819, 0.7405, 0.0209], ["O", 0.1174, 0.4005, 0.0119], ["O", 0.6785, 0.2635, 0.2077], ["O", 0.8408, 0.8726, 0.7649], ["La", 0.6759, 0.7356, 0.7265], ["O", 0.5118, 0.2944, 0.423], ["Ta", 0.1149, 0.3827, 0.2023], ["O", 0.3989, 0.5271, 0.699], ["Ta", 0.6668, 0.5065, 0.9459], ["Ta", 0.1293, 0.7263, 0.894], ["O", 0.3937, 0.6406, 0.2459], ["O", 0.9381, 0.6162, 0.1822], ["O", 0.0401, 0.9784, 0.2007], ["O", 0.9063, 0.5323, 0.3953], ["O", 0.6101, 0.6326, 0.5571], ["O", 0.2074, 0.0599, 0.0171], ["O", 0.4669, 0.9245, 0.0923], ["Ta", 0.6712, 0.257, 0.798], ["Ta", 0.2587, 0.0444, 0.8434], ["O", 0.3295, 0.1023, 0.6795], ["O", 0.0296, 0.3056, 0.8352], ["O", 0.0618, 0.3691, 0.3786], ["Ta", 0.5426, 0.5788, 0.1934], ["O", 0.9375, 0.0838, 0.7534], ["O", 0.4612, 0.7383, 0.8099], ["O", 0.439, 0.8745, 0.3367], ["Ta", 0.4168, 0.5766, 0.8475], ["Ta", 0.9402, 0.3273, 0.9867], ["Ta", 0.1437, 0.4346, 0.534], ["O", 0.5895, 0.5423, 0.8018], ["Ta", 0.1139, 0.9248, 0.0589], ["O", 0.2513, 0.8854, 0.1868], ["O", 0.2569, 0.9093, 0.5408], ["Ta", 0.7599, 0.1361, 0.2804], ["O", 0.5171, 0.5537, 0.0094], ["O", 0.0042, 0.9343, 0.9356], ["O", 0.1451, 0.0084, 0.7286], ["O", 0.4712, 0.4226, 0.197], ["O", 0.1104, 0.2009, 0.6025], ["Ta", 0.004, 0.9454, 0.3755], ["Ta", 0.9615, 0.232, 0.6879], ["O", 0.5175, 0.9055, 0.5803], ["O", 0.1433, 0.5419, 0.2356], ["O", 0.9879, 0.9265, 0.5525], ["O", 0.5725, 0.2775, 0.6735], ["O", 0.0741, 0.7839, 0.7459], ["O", 0.2267, 0.2774, 0.2069], ["La", 0.4658, 0.4954, 0.5058], ["O", 0.7052, 0.5689, 0.109], ["Ta", 0.3885, 0.796, 0.1795], ["O", 0.0295, 0.7837, 0.3492], ["O", 0.3323, 0.119, 0.4507], ["O", 0.859, 0.0023, 0.3549], ["O", 0.8661, 0.2481, 0.3311], ["O", 0.7468, 0.0334, 0.1535], ["O", 0.8155, 0.8022, 0.0773], ["O", 0.9868, 0.6501, 0.9338], ["O", 0.114, 0.5816, 0.4751], ["O", 0.7662, 0.7317, 0.3652], ["O", 0.5647, 0.7433, 0.1721], ["Ta", 0.7482, 0.6046, 0.4712], ["La", 0.5099, 0.1268, 0.5581], ["La", 0.2796, 0.0845, 0.2414], ["O", 0.2448, 0.2141, 0.8588], ["O", 0.3844, 0.6861, 0.5092], ["O", 0.7492, 0.4265, 0.4912], ["O", 0.8653, 0.1932, 0.9883], ["O", 0.644, 0.0848, 0.3804], ["O", 0.2849, 0.4011, 0.4757], ["O", 0.6264, 0.8666, 0.905], ["Ta", 0.3985, 0.839, 0.4999], ["Ta", 0.9853, 0.9198, 0.7209], ["O", 0.6322, 0.3437, 0.9361], ["Ta", 0.0264, 0.6221, 0.3256], ["O", 0.9831, 0.3897, 0.5945], ["Ta", 0.2045, 0.3679, 0.8623], ["O", 0.2462, 0.6249, 0.8633], ["O", 0.8224, 0.6598, 0.5992], ["O", 0.1229, 0.0504, 0.4051], ["O", 0.2225, 0.8779, 0.902], ["O", 0.8195, 0.3042, 0.7619]]}, "run_times": ["r²SCAN and HSE06 on the channel's crystal in our DFT code (8 atoms): 44 s on 16 vCPUs (Intel Xeon).", "melt, quench and vibrations of the glass with PET-MAD, 6 runs (99 atoms): 1,501 to 2,446 s each on 4 vCPUs (AMD EPYC).", "r²SCAN relaxation of the glass in our DFT code, 6 runs (99 atoms): 170 to 598 s each on 16 vCPUs (AMD EPYC, Intel Xeon).", "levels of the glass in our DFT code, once with HSE06 and twice with dielectric-dependent PBE0, 6 runs (99 atoms): 294 to 474 s each on 16 vCPUs (AMD EPYC, Intel Xeon).", "melt and quench of the insulator on the channel with PET-MAD, 10 runs (223 atoms): 635 to 1,416 s each on 16 vCPUs (AMD EPYC, Intel Xeon).", "r²SCAN relaxation of the stack in our DFT code, 10 runs (223 atoms): 253 to 836 s each on 16 vCPUs (AMD EPYC, Intel Xeon)."]}